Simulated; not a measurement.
{"formula": "Ca3(PO4)2", "space_group": "R-3m", "property": "point defect", "of": {"defect": "interstitial O"}, "method": {"name": "r²SCAN supercell at one k-point, searched from several starting structures in PBEsol, corrected for its size, and set against HSE06's band edges", "program": "VASP 6.6.1, with our DFT code for the band edges and the permittivity, and pydefect 0.10.1 for the correction"}, "notes": ["Charges from +2 to −2 were calculated, in a supercell of 78 atoms whose images lie 10.1 Å apart. There, at one mean-value k-point, away from Γ, VASP relaxed 16 defect structures with PBEsol, and then, with r²SCAN, the best at each charge that the defect held. A relaxation stops, often at its first step in the second functional, once it is predicted to gain under 4 meV more in the first or 8 meV in the second, and that gain is counted. One that runs out of steps may have up to 50 meV left. The size correction (after Kumagai and Oba) uses a static permittivity of 9 to 35 by axis.", "The remaining notes are on the crystal's structure and ground state.", "The measured crystal that matches it was made under high pressure, and may be only metastable at normal pressure.", "A real form can lie above another if it is made at high pressure or temperature. DFT can also misrank two forms, as r²SCAN puts rutile above anatase, and hcp Co above bcc.", "The gap in r²SCAN is typically 20 to 30% too narrow, by our tests."], "caution": "Some of these results are doubtful; see the notes after them.", "values": {"host_band_gap_eV": 7.48, "stable_charges": [1, 0, -2], "further_charges_may_be_stable": true, "transition_levels": [{"charges": "+1/0", "above_valence_band_eV": 1.35, "below_conduction_band_eV": 6.13}, {"charges": "0/-2", "above_valence_band_eV": 3.11, "below_conduction_band_eV": 4.37}], "formation_energy_with_fermi_level_at_valence_band_top_eV": {"+1": 2.06, "0": 3.41, "-1": 6.78, "-2": 9.63}, "formation_energy_with_fermi_level_in_mid_gap_eV": 2.14, "growth_for_these_energies": {"favours_the_defect": "most", "chemical_potentials_from_elements_at_0_K_eV": {"O": -1.1}, "in_equilibrium_with": ["O₂ gas at 1000 K and 1 bar"]}, "opposite_growth": {"chemical_potentials_from_elements_at_0_K_eV": {"O": -3.97}, "in_equilibrium_with": ["solid Ca₁₀O(PO₄)₆ from the Materials Project", "solid CaP₇ (structure by analogy)"], "adds_to_formation_energy_eV": 2.87}, "unpaired_electrons": {"+1": 1, "0": 0, "-2": 0}, "capture_of_a_carrier": {"charge_before": 0, "captures": "electron", "zero_phonon_line_eV": 4.11, "relaxation_energy_eV": 4.0, "mean_phonon_energy_meV": null, "huang_rhys_factor": null, "classical_barrier_to_nonradiative_capture_eV": null, "emission_peak_if_radiative_eV": null, "emission_width_at_300_K_eV": null}}, "structure": {"cell": {"a": 5.245, "c": 18.638}, "sites": [["Ca", "3a", 0, 0, 0], ["Ca", "6c", 0, 0, 0.2032], ["P", "6c", 0, 0, 0.4051], ["O", "6c", 0, 0, 0.3233], ["O", "18h", 0.1602, 0.8398, 0.567]], "relaxed_in": "r²SCAN", "starting_structure": "a measured one from the Crystallography Open Database"}, "ground_state": {"method": "r²SCAN", "program": "our DFT code", "energy_above_hull_meV_per_atom": 15, "magnetic_order": "none"}, "notes_on_the_results": {"notes": ["Aligned by the mean electrostatic potential, HSE06's valence-band top lies 0.82 eV below r²SCAN's, and its conduction-band bottom 0.34 eV above r²SCAN's, whose gap is 6.32 eV with the supercell's settings. Unless it is said below, a deep level stays put while those edges move, so its depth changes by that edge's shift.", "The level (0/−2) takes more than one electron at once (negative U), and there the charge −1 lies 0.26 eV higher.", "At a charge of −2, it has 1 P at 1.70 Å and 4 Ca at 2.42 to 2.53 Å, and 2 O atoms have moved 0.8 to 0.9 Å away from it. At a charge of 0, it has 1 O at 1.48 Å. At a charge of +1, with one unpaired electron and 54% of the atoms' spin on one O, it has 1 O at 1.36 Å. At a charge of +2, it has 1 O at 1.35 Å.", "From its element at 0 K, whatever else that would form, it costs 1.10 eV less.", "At a charge of 0 the defect can capture an electron from the conduction-band bottom, which frees 4.11 eV. The atoms then rearrange, by 17.7 amu^½ Å in mass-weighted distance, and give 4.00 eV to phonons, so the emission peaks at 0.12 eV. Of that relaxation, 0.53 eV is the correction for the cell's size, mostly for the ions' polarisation beyond it. The motion and its forces are only those within the cell. An atom moves by 1.5 Å or more, so that distance is too long if a like site lies nearer. By the forces that set off that motion, the phonons' mean energy is 82 meV, and so the Huang–Rhys factor is 49. That makes the band 1.35 eV wide at half its height in the cold, and 1.40 eV at 300 K. The two states' parabolas cross 0.00 eV up, which is the classical barrier to capture without light. Any error in HSE06's gap passes into these energies. This capture is at the level (0/−1), 3.37 eV above the valence-band top and 4.11 eV below the conduction-band bottom. That isn't among the levels above, since the state at a charge of −1 misses being stable by 0.26 eV where it comes nearest. In that state, with one unpaired electron and 88% of the atoms' spin on two O, it has 2 P at 1.78 to 2.54 Å, 1 O at 1.98 Å and 3 Ca at 2.49 to 2.56 Å, and one O atom has moved 0.9 Å away from it. One pair of parabolas doesn't describe so long a move, so the phonons' energy, the Huang–Rhys factor and the barrier can't be trusted. By these energies so much of what the capture frees goes to phonons that it would hardly give light, so its peak and width are only for information. The electron is taken from its band's edge, though by this method it first traps itself in this crystal, by 0.55 eV, which would lower the zero-phonon line by as much. In our tests in GaN, this method's emission peaks were 0.15 to 0.9 eV too low.", "At a charge of +2, but for the move of the valence-band top to HSE06's, holes are bound hardly more deeply than in the perfect crystal, if at all, and may lie on the host. So that charge isn't counted. Whether a charge more positive than +1 is stable isn't known, since that turns on an energy that this method can't give.", "These numbers aren't settled, and are only for information. With the Fermi level at the valence-band top, the formation energy came out at 1.76 eV at a charge of +2. Counted from the valence-band top, the runs put the level (+2/+1) at 0.29 eV.", "O₂ is taken as no richer than at 1000 K and 1 bar, and all else is at 0 K. With the Fermi level less than 2.67 eV below the conduction-band bottom its energy is below zero, so it would form until it had pushed the Fermi level back.", "Each charge's spin was chosen at a k-point that splits degenerate levels, and in PBEsol unless another came close there, so a higher one may be the true one. Only its likeliest places were calculated, so a lower one may have been missed. Only the nearest neighbours are listed, so longer bonds may be left out. HSE06 often makes so wide a gap too narrow, by a few tenths of an eV or, in the widest, by over 2 eV, so levels may lie further from one edge or both than is given, and one just inside the true gap may be missed. The edges' error also passes into the formation energies of charged states, and of those with a shallow or localised carrier.", "The remaining notes are on the crystal's structure and ground state.", "The crystal lies 15 meV per atom above another structure of this formula, one from the Materials Project in space group R3."], "on_the_method": {"known_error": "This sort of defect wasn't checked systematically, but donors' levels deeper than 0.1 eV were 0.4 eV from measured ones on average, and anion vacancies' 0.6 eV; formation energies were 0.5 eV off for Schottky and Frenkel pairs, nearly all in halides, and a like calculation of neutral oxygen vacancies was 0.8 eV off."}}, "run_times": {"this_property": ["Our DFT code, r²SCAN single point (13 atoms, 108 k-points): 6 s on 4 vCPUs (Intel Xeon).", "Our DFT code, HSE06 single point with band energies (13 atoms, 36 k-points, bands at 1 k-point): 14 s on 16 vCPUs (AMD EPYC).", "Our DFT code, r²SCAN single point with band energies (13 atoms, 196 k-points, bands at 4 k-points): 7 s on 4 vCPUs (Intel Xeon).", "Our DFT code, r²SCAN DFPT Γ-point phonons, permittivity and Born charges with their ground state (13 atoms, 108 k-points, further k-points of its own for the field's response): 18 s on 16 vCPUs (AMD EPYC).", "pydefect, finite-size charge corrections, 17 runs: 2 to 3 s each on 4 vCPUs, summing to 36 s.", "Its runs, timed or not, include those on the perfect crystal, and any on an element, but not those behind its hull of competing phases."]}}